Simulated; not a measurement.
{"formula": "Sr8InAl2", "space_group": "Immm", "property": "magnetic ground state among collinear orders", "method": {"name": "r²SCAN", "program": "dft", "known_error": "On metals with no moment on V to Ni or in an f shell in our tests, it told rightly whether a magnet has a net moment or is an antiferromagnet in 4 of 7, gave moments to 7 of 18 that have no magnetic order, and made weak magnets' moments several times too large. Its competing phases and elements may have used any of our builds. Put on one zero, their energies agreed within 0.13 meV per atom in nine of ten, but about one magnetic run in fifty ended in another state."}, "notes": ["The moments are spins alone, and a site's is that within a sphere whose radius is about 0.4 of its atom's shortest bond.", "A label such as Sr1 counts that element's sites, in the structure's order.", "The polarisation is averaged over about 0.1 eV."], "caution": "Some of these results are doubtful; see the notes after them.", "values": {"magnetic_order": "ferromagnetic", "kind_of_order_is_decided_in_this_method": false, "net_moment_μB_per_formula_unit": 0.65, "magnetisation_T": 0.018, "site_moments_μB": {"Sr1": 0.04, "Sr2": 0.03}, "spin_polarisation_at_fermi_level_percent": 28, "list_of_orders": [{"order": "parallel spins", "energy_meV_per_magnetic_atom": 0}, {"order": "no moments", "energy_meV_per_magnetic_atom": 6.5}]}, "structure": {"cell": {"a": 5.652, "b": 8.928, "c": 17.025}, "sites": [["Sr", "4g", 0, 0.3035, 0], ["Sr", "4i", 0, 0, 0.1496], ["Sr", "8l", 0, 0.2196, 0.3416], ["In", "2b", 0, 0.5, 0.5], ["Al", "4j", 0.5, 0, 0.3115]], "relaxed_in": "r²SCAN", "starting_structure": "a calculated one from the Alexandria database"}, "ground_state": {"method": "r²SCAN", "program": "dft", "energy_above_hull_meV_per_atom": 88}, "notes_on_the_results": {"notes": ["By their coarse meshes of k-points, the list's energies can be several meV off.", "The magnetic order is undecided, since a rougher run with opposed spins, which are slight within the atomic spheres, ended near or below parallel spins and wasn't followed up. The values are for the lowest of the other states. DFT often gives a metal weak moments that the real one lacks, so this one's may not be real.", "No state is clearly lower than this one, of those found from seven collinear starts. The list's distances and energies, per Sr or Al atom, are from rougher runs with fewer k-points, on the structure relaxed from parallel spins. With the two compared states relaxed and with the full k-points, the best other state lies 5.6 meV per Sr or Al atom higher. One rougher run, whose opposed spins are slight within the atomic spheres, ended 0.2 meV per Sr or Al atom above parallel spins, and isn't counted among the other states. So parallel spins may lead by less or not at all."]}}